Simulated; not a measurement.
{"formula": "Ca3AlP3", "space_group": "P2_1/c", "property": "elastic stiffness", "method": {"name": "r²SCAN, from the stresses under strains of about 1% with the atoms relaxed, at 0 K", "program": "dft", "known_error": "In our tests of r²SCAN on semiconductors and insulators without moments, the bulk modulus was typically 6% from the measured one (167 crystals), and the shear modulus 4%, mostly too high (57)."}, "notes": ["The constants are the independent ones, in Voigt's notation, with x along a and y in the plane of a and b.", "The first three moduli are a polycrystal's, as Hill's means of Reuss's and Voigt's bounds, and they give the sound speeds and the Debye temperature. The hydrostatic bulk modulus is a single crystal's, in the limit of zero pressure. The minimum conductivity is Cahill's estimate of what vibrations alone would carry in the same solid fully disordered, at high temperature, and isn't the crystal's.", "An elastically stable crystal can still have unstable vibrations.", "The remaining notes are on the crystal's structure and ground state.", "The gap in r²SCAN is typically 20 to 30% too narrow, by our tests."], "caution": "The crystal's structure or ground state is in some doubt; see the notes after the results.", "values": {"bulk_modulus_GPa": 54.6, "shear_modulus_GPa": 32.2, "young_modulus_GPa": 80.8, "poisson_ratio": 0.25, "elastically_stable": true, "elastic_constants_GPa": {"C11": 105, "C12": 27.2, "C13": 35.0, "C22": 101, "C23": 34.7, "C33": 95.4, "C44": 31.8, "C55": 32.5, "C66": 32.0, "C15": -15.5, "C25": 2.2, "C35": -2.0, "C46": 1.5}, "density_g_per_cm3": 2.44, "hydrostatic_bulk_modulus_GPa": 54.2, "bulk_modulus_bounds_GPa": [54.2, 55.0], "shear_modulus_bounds_GPa": [31.6, 32.9], "universal_anisotropy_index": 0.21, "bulk_over_shear_modulus": 1.69, "young_moduli_along_x_y_z_GPa": [82.4, 84.9, 76.6], "linear_compressibilities_along_x_y_z_per_TPa": [6.41, 6.07, 5.98], "longitudinal_sound_speed_km_per_s": 6.32, "transverse_sound_speed_km_per_s": 3.63, "mean_sound_speed_km_per_s": 4.04, "debye_temperature_K": 420, "minimum_lattice_thermal_conductivity_W_per_m_K": 0.93}, "structure": {"cell": {"a": 8.086, "b": 7.235, "c": 11.306, "beta": 99.04}, "sites": [["Ca", "4e", 0.0941, 0.2377, 0.081], ["Ca", "4e", 0.2127, 0.7404, 0.2189], ["Ca", "4e", 0.4021, 0.1815, 0.8817], ["Al", "4e", 0.3194, 0.5814, 0.9615], ["P", "4e", 0.1047, 0.0745, 0.3385], ["P", "4e", 0.2483, 0.6093, 0.4899], ["P", "4e", 0.4324, 0.0702, 0.641]], "relaxed_in": "r²SCAN", "starting_structure": "a calculated one from the Alexandria database"}, "ground_state": {"method": "r²SCAN", "program": "dft", "energy_above_hull_meV_per_atom": 12, "magnetic_order": "none"}, "notes_on_the_results": {"notes": ["The remaining notes are on the crystal's structure and ground state.", "The crystal lies 12 meV per atom above another structure of this formula, one built by analogy with a form of Ca₃InP₃, in space group Pnma."]}, "run_times": {"this_property": ["r²SCAN relaxation in a fixed cell for the elastic constants, 9 runs (28 atoms, 36 k-points): from 11 s to 36 s (both of those: 4 steps) on 16 vCPUs, summing to 3.8 min."]}}